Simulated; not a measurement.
{"material": "amorphous Si₇₇B₂₃ oxynitride with 77% N", "nominal_atomic_percent": {"B": 9.74, "N": 44.39, "O": 13.26, "Si": 32.61}, "how_its_cells_were_made": "The learned potential PET-MAD-S 1.6 cooled 6 melts of about 98 atoms (starting temperature 3700 to 4200 K) at 100 to 120 K/ps, with its pressure corrected to DFT's, to 45% of their starting temperature, and then to 300 K in a few ps. VASP, in r²SCAN+rVV10 without spin, then relaxed each glass's atoms and volume at 0 K. Springs kept the hot anions from pairing. So fast a quench leaves more disorder than a real glass has, and the composition may really crystallise or unmix.", "caution": "Some of these results are doubtful; see the notes after them.", "cells": 6, "density": {"method": "The volume that VASP's r²SCAN+rVV10 gave after the learned potential's quench.", "known_error": "It was 4% from the measured density (root mean square) in 45 oxide glasses and dense films.", "g_per_cm3": 2.75}, "thermal_conductivity": {"method": "Calculated by the harmonic theory of Allen and Feldman, in r²SCAN+rVV10 without spin, by our plane-wave PAW DFT code. That relaxed each cell's atoms again at its volume, to 0.003 eV/Å, and found its force constants by perturbation theory, at 500 eV and Γ. They were interpolated to 4×4×4 wavevectors, with the long-ranged forces of the Born charges. A mode's diffusivity sums its couplings to the others by the heat flux, and we gave that sum's delta function a Gaussian's standard deviation of 1.8 to 2 meV, which is four spacings of the lower half of the modes. The modes have Bose–Einstein statistics, and the structure is frozen at every temperature. Anharmonicity, the long free paths of sound waves, any electrons' heat and a film's interfaces are left out.", "known_error": "It usually reads low, and it failed its check on films. For about 55 bulk oxide glasses at room temperature, it gave a median 0.8 of the measured value, and 0.65 to 1.1 for eight in ten. About a quarter of those were measured as diffusivities, which we multiplied by our own heat capacities. For 19 oxide and nitride films the median was 0.8 too, but that range was 0.5 to 1.6, and it predicted the changes between one laboratory's films no better than assuming none. In–Zn and In–Ga–Zn oxides read 0.45 to 0.75, and no oxide of Hf or Zr could be checked. Other temperatures are nearly unchecked, and the cold values can be much lower still, as Si₃N₄'s was at 100 K.", "numerical_tests": "In tests on three to fourteen oxide cells each, other k-points, a higher cutoff or HSE06 moved the value at 300 K by under 2%. Twice the atoms moved Al₂O₃'s by 2%, and SiO₂'s by −1 ± 8%. VASP's force constants, with our own sum, agreed within 3% in two cells.", "cautions": ["Some of these results are doubtful; see the notes after them."], "at_300_k_w_per_m_k": 1.2, "its_standard_error_over_the_cells": 0.02, "by_cell_at_300_k_w_per_m_k": {"1": 1.2, "2": 1.16, "3": 1.25, "4": 1.27, "5": 1.19, "6": 1.16}, "thermal_diffusivity_at_300_k_mm2_per_s": 0.611, "by_temperature_w_per_m_k": {"100 K": 0.438, "150 K": 0.706, "200 K": 0.917, "250 K": 1.08, "300 K": 1.2, "400 K": 1.38, "500 K": 1.49, "600 K": 1.56}, "notes_on_the_results": {"cautions": ["In every cell, halving or doubling the Gaussian changes the value at 100 K by 12 to 18%."]}}, "minimum_thermal_conductivity": {"method": "Cahill and Pohl's formula, for comparison, with the speeds of sound from Voigt's averages of VASP's r²SCAN+rVV10 elastic constants. For those a learned potential proposed how the ions follow a strain.", "known_error": "For about 75 oxides and nitrides, the value at 300 K was a median 1.0 times the measured one, and 0.7 to 1.6 for eight in ten. Such cells' Young's moduli average about a fifth under the measured ones, so the speeds are probably a tenth low.", "longitudinal_and_transverse_speeds_km_per_s": [9.27, 5.32], "at_300_k_w_per_m_k": 1.5, "at_high_temperature_w_per_m_k": 2.2}, "thermodynamics": {"method": "Our harmonic sums over the same r²SCAN+rVV10 modes of our DFT code, at constant volume.", "known_error": "They weren't checked against measurements. They leave out anharmonicity, expansion, the glass transition and the configurational entropy.", "heat_capacity_j_per_g_k": {"100 K": 0.178, "150 K": 0.331, "200 K": 0.476, "250 K": 0.605, "300 K": 0.717, "400 K": 0.889, "500 K": 1.01, "600 K": 1.09}, "vibrational_entropy_at_300_k_j_per_k_and_mole_of_atoms": 10.0, "zero_point_energy_mev_per_atom": 117.0}, "vibrations": {"method": "Our sums over the same harmonic r²SCAN+rVV10 modes and Allen–Feldman diffusivities of our DFT code, with the cells pooled. A participation ratio is 1 where all atoms share a mode's energy equally.", "known_error": "They weren't checked against measurements. In four cells of various glasses, VASP's wavenumbers agreed within about 5 cm⁻¹ (root mean square). So small a cell describes the lowest band poorly, and overstates a localised mode's participation ratio.", "columns": ["per cent of the modes", "their mean diffusivity in mm²/s", "per cent of the conductivity at 300 K", "their mean participation ratio at Γ", "per cent of the infrared intensity at Γ, by the Born charges of every cell"], "by_wavenumber_per_cm": {"0 to 100": [1.2, 2.128, 7.6, 0.26, 0.1], "100 to 200": [7.5, 0.92, 20.1, 0.44, 0.4], "200 to 300": [10.7, 0.73, 21.2, 0.47, 0.9], "300 to 400": [12.4, 0.657, 19.9, 0.48, 2.5], "400 to 500": [11.3, 0.549, 13.2, 0.46, 4.9], "500 to 600": [8.0, 0.452, 6.4, 0.43, 4.9], "600 to 700": [8.6, 0.371, 4.7, 0.35, 5.4], "700 to 800": [8.3, 0.285, 2.8, 0.33, 11.1], "800 to 900": [8.1, 0.221, 1.6, 0.25, 17.7], "900 to 1000": [7.6, 0.225, 1.2, 0.22, 16.9], "1000 to 1100": [6.6, 0.232, 0.8, 0.2, 13.7], "1100 to 1200": [4.5, 0.229, 0.4, 0.14, 7.8], "1200 to 1300": [2.6, 0.181, 0.1, 0.1, 5.6], "1300 to 1400": [1.8, 0.174, 0.1, 0.07, 4.8], "1400 to 1500": [0.6, 0.079, 0.0, 0.03, 1.5], "1500 to 1600": [0.1, 0.072, 0.0, 0.02, 0.3], "1600 to 1700": [0.1, 0.114, 0.0, 0.02, 0.7], "1800 to 1900": [0.1, 0.023, 0.0, 0.02, 0.5], "1900 to 2000": [0.1, 0.011, 0.0, 0.02, 0.5]}}, "dielectric_response": {"method": "Perturbation theory in r²SCAN+rVV10 by our DFT code, on a shifted 2×2×2 mesh, with the ions' part from the harmonic modes at Γ. One soft mode can dominate that part in a cell, so these are medians over every cell.", "known_error": "These weren't themselves checked against measurements. In 356 oxide cells both constants were a median 2% above those of a method in VASP, whose static constant erred by about 25% against measured oxides. That one was 1.6 to 1.8 times too high for five of nine films with much La or Zr, and only 0.4 to 0.6 of the four highest measured constants, those of Nb₂O₅, SrTa₂O₆, LaLuO₃ and a bismuth borate.", "electronic_dielectric_constant": 3.59, "static_dielectric_constant": 7.17, "mean_born_charges_e": {"B": 2.08, "N": -2.29, "O": -1.91, "Si": 3.27}}, "notes_on_the_results": {"caution": ["In these cells, as last relaxed in r²SCAN+rVV10 by our DFT code, boron has only two neighbours within 2 Å at 4 of 58 sites. The learned potential's fast quench often leaves such atoms, which a real glass needn't have. In r²SCAN+rVV10, cells with them typically have a harmonic mode at 1,800 to 2,100 cm⁻¹, which cells without them lack."]}, "run_times": ["r²SCAN+rVV10 relaxation, perturbation theory with a field and Allen–Feldman sums in our DFT code, 6 runs (97 to 99 atoms): 287 to 412 s each on 16 vCPUs (AMD EPYC)."]}